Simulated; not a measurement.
{"film": "organosilicate glass (SiCOH) with two methyl groups to three Si", "guest": "In", "charge": "+1", "method": "Plane-wave PAW DFT in our DFT code, at Γ, in fixed periodic cells with one added atom of the guest. Many starts were proposed by a learned potential, and r²SCAN found every structure here, with a cutoff of 330 eV, coarse grids and a held total spin. Energies are single points at those structures, with a free spin and the program's search for lower electronic states, in r²SCAN, r²SCAN+rVV10 and PBEsol at 570 eV, and in HSE06 and DD-PBE0 at 510 eV. (The cutoffs are smooth, and the program's warnings quote their upper ends, 10% higher.) Another method may prefer another site, spin or path than r²SCAN's. DD-PBE0 is PBE0 with 1/ε∞ of exact exchange, here 0.48. A full shell with a wide gap was tested for a magnetic state only in r²SCAN. There is no spin–orbit coupling, and no thermal or zero-point term. A cell's highest filled and lowest empty Kohn–Sham levels are given where they lie at the guest, shifted for its images, which can put them outside the gap.", "cells": "The film is modelled by 5 periodic cells, with no surface, which were chosen from 12 for a low energy and a wide gap. Each was built from chosen groups, with no dangling bond, by Wooten, Winer and Weaire's bond switching on our own rough springs, at a chosen 1.45 g/cm³, so its chemistry is assumed, and a deposited film has more defects. The learned potential PET-MAD-S 1.6 then relaxed each, with or without a brief anneal, and kept whichever of 50 or more local disturbances lowered it, and r²SCAN+rVV10 relaxed it to zero stress. This record uses 4 of them.", "check_against_measurements": "This film and charge haven't been checked. In the method's main check, which it missed, singly charged ions' barriers in SiO₂ and As₂Se₃ were about a quarter too low. Six looser comparisons were from 56% too low to 31% too high, and four disputed or doubtful measurements were missed by factors of 2 to 9.", "known_errors": "Cells' barriers scatter by a median 21% of their mean. A missed chain leaves a barrier too high, and a missed site too low. Searched twice as hard from another seed, 11 barriers under 2.8 eV moved by a mean of 7% (37% at worst). Higher ones are usually too high: 11 moved by a mean of 12% (39% at worst), mostly downwards. The RPA, at r²SCAN's structures, differed from 113 full shells' barriers by a mean of 4%, and VASP's r²SCAN from 14 barriers by 1%. In cells four times as large, 9 barriers at charge +1 moved by a mean of 1.4%, and 3 other saddles weren't found again. Real films have rarer and deeper traps, and other defects, than a few small cells do.", "film_alone": {"atoms_in_a_cell": {"Si": 27, "C": 18, "O": 45, "H": 54}, "density_g_per_cm3": 1.6, "r²SCAN_permittivity_at_Γ_as_a_median_of_three_cells": {"static": 3.08, "optical": 2.09}, "gap_at_Γ_eV": {"r²SCAN": 6.3, "r²SCAN+rVV10": 6.16, "PBEsol": 5.66, "HSE06": 7.13, "DD-PBE0": 9.95}}, "definitions": "A cell's barrier is the highest top on the lowest chain of hops found that takes the guest from its lowest site to a site at least 10 Å away, and counts from the lowest site. The search, in r²SCAN, pulled the guest from the low sites in many directions, ran elastic bands between some of them, converged the saddles that mattered, and relaxed to both sides of each. The other methods were run only at the first site and r²SCAN's one or two highest tops, so they can miss their own highest. It's that atom's own barrier, with no field and no other defect. The charge is the whole cell's, and the barrier has no correction for its images. The film's strain energy is that of its atoms as they stand, with the guest taken away, over the untouched film. Its lasting change compares the last site with the first, each emptied and relaxed. Two of the film's atoms count as bonded up to 0.33 Å over their covalent radii's sum, unless both are Si, Ge, B or P and they share two or more N, O or C neighbours. A bond is listed as broken or made only if their distance also changes by over 0.5 Å, and a metal's contacts with metals, Si or Ge aren't listed.", "this_charge's_mean_energy_over_the_stablest_at_mid-gap_eV": {"r²SCAN": 0.0, "HSE06": 0.0}, "mean_barrier_eV": {"r²SCAN": 0.8, "r²SCAN+rVV10": 0.84, "PBEsol": 0.76, "HSE06": 0.78, "DD-PBE0": 0.78}, "methods_spread_percent_of_r²SCAN's": 10, "methods_agree_on_the_cells'_order": true, "rates": {"about": "log₁₀ of the rate a second of such a move, from each method's mean barrier, with an assumed prefactor of 10¹³ a second, no field, and the film and the charge unchanged. An error of 0.2 eV is 1.5 powers of ten at 400 °C.", "100 °C": {"r²SCAN": 2.2, "r²SCAN+rVV10": 1.7, "PBEsol": 2.7, "HSE06": 2.5, "DD-PBE0": 2.5, "r²SCAN's_slowest_and_fastest_cells": [-0.7, 3.6]}, "400 °C": {"r²SCAN": 7.0, "r²SCAN+rVV10": 6.7, "PBEsol": 7.3, "HSE06": 7.2, "DD-PBE0": 7.2, "r²SCAN's_slowest_and_fastest_cells": [5.4, 7.8]}}, "by_cell": {"cell 1": {"search": "57 pulls and 4 bands met 48 sites and 14 converged saddles, in 4,230 force calls, of which the last 3,820 gained little or nothing.", "barrier_eV": {"r²SCAN": 1.02, "r²SCAN+rVV10": 1.04, "PBEsol": 0.92, "HSE06": 1.0, "DD-PBE0": 0.94}, "r²SCAN": {"lowest_site": {"film's_bonds_changed": "none", "neighbours_Å": "O 2.63", "guest's_Bader_charge_e": 0.9, "cell's_moment_μB": 0, "highest_filled_level": {"over_the_film's_valence_edge_eV": -0.58, "share_on_the_guest": 0.52}, "lowest_empty_level": {"over_the_film's_valence_edge_eV": 4.71, "share_on_the_guest": 0.52}, "film's_strain_energy_eV": 0.36, "atoms_within_3.6_Å_of_the_guest_xyz": "O -1.56 -1.28 -1.69; H -0.19 1.59 2.20; O 0.93 -1.51 -2.24; O 2.56 0.28 -1.38; H 2.64 0.14 1.39; O -2.22 2.02 -0.54; O 0.14 3.04 -0.63; H 1.66 0.49 2.82; O 0.15 -1.82 2.83; O -3.37 -0.28 -0.14; C 2.39 -0.19 2.40; Si -0.55 -1.81 -2.88; O 1.85 -2.71 1.05; Si -3.02 -1.63 -0.98; Si 1.73 -1.92 2.49"}, "highest_top": {"distance_from_the_lowest_site_Å": 8.5, "film's_bonds_changed_since_then": "none", "neighbours_Å": "O 2.42", "guest's_Bader_charge_e": 0.87, "cell's_moment_μB": 0, "highest_filled_level": {"over_the_film's_valence_edge_eV": -0.79, "share_on_the_guest": 0.49}, "lowest_empty_level": {"over_the_film's_valence_edge_eV": 3.93, "share_on_the_guest": 0.5}, "film's_strain_energy_eV": 0.75, "atoms_within_3.6_Å_of_the_guest_xyz": "O 1.18 1.90 -0.93; H -1.22 -1.46 1.91; H -0.84 0.07 -2.62; H 0.76 -0.72 -2.57; O 1.49 -2.47 0.01; C 0.21 0.15 -2.93; H -2.02 2.11 0.70; C -0.43 -2.17 2.12; H -1.01 2.04 2.17; H 0.38 -1.67 2.65; H 1.49 1.80 2.21; Si 0.15 -3.15 0.67; Si 0.99 1.78 -2.57; O -0.97 -3.16 -0.50; C -1.68 2.67 1.57; Si 1.78 3.07 0.11"}, "hops": [{"top_eV": 0.58, "neighbours_at_the_top_Å": "O 2.64", "next_site_eV": 0.37, "neighbours_there_Å": "none (the nearest is O at 2.70)", "guest_moves_Å": 3.5, "film's_largest_move_Å": 2.8, "lesser_sites_passed": 2}, {"top_eV": 0.9, "neighbours_at_the_top_Å": "O 2.58, O 2.65", "next_site_eV": 0.43, "neighbours_there_Å": "O 2.65", "guest_moves_Å": 3.6, "film's_largest_move_Å": 4.1, "lesser_sites_passed": 2}, {"top_eV": 0.83, "neighbours_at_the_top_Å": "none (the nearest is H at 2.59)", "next_site_eV": 0.18, "neighbours_there_Å": "O 2.66, O 2.66", "guest_moves_Å": 5.8, "film's_largest_move_Å": 1.1, "lesser_sites_passed": 1}, {"top_eV": 1.02, "neighbours_at_the_top_Å": "O 2.42", "next_site_eV": 0.5, "neighbours_there_Å": "O 2.53, O 2.58", "guest_moves_Å": 6.7, "film's_largest_move_Å": 1.6, "lesser_sites_passed": 2}], "film's_bonds_changed_at_the_end": "none", "lasting_change_in_the_film_eV": 0.0}}, "cell 2": {"search": "110 pulls and 6 bands met 26 sites and 13 converged saddles, in 4,774 force calls, of which the last 3,602 gained little or nothing.", "barrier_eV": {"r²SCAN": 0.79, "r²SCAN+rVV10": 0.81, "PBEsol": 0.73, "HSE06": 0.8, "DD-PBE0": 0.83}, "r²SCAN": {"lowest_site": {"film's_bonds_changed": "none", "neighbours_Å": "O 2.62", "guest's_Bader_charge_e": 0.91, "cell's_moment_μB": 0, "lowest_empty_level": {"over_the_film's_valence_edge_eV": 4.02, "share_on_the_guest": 0.59}, "film's_strain_energy_eV": 0.26, "atoms_within_3.6_Å_of_the_guest_xyz": "O -0.35 -0.40 2.57; H 0.51 2.66 0.44; O 2.50 -1.62 0.32; O -1.61 1.71 2.01; O -3.00 1.37 -0.16; O 0.77 -2.63 2.01; C 1.19 3.07 1.20; H 1.00 2.58 2.16; H 2.97 0.47 1.87; Si -1.55 0.56 3.15"}, "highest_top": {"distance_from_the_lowest_site_Å": 6.5, "film's_bonds_changed_since_then": "none", "neighbours_Å": "O 2.42", "guest's_Bader_charge_e": 0.88, "cell's_moment_μB": 0, "lowest_empty_level": {"over_the_film's_valence_edge_eV": 3.2, "share_on_the_guest": 0.6}, "film's_strain_energy_eV": 0.34, "atoms_within_3.6_Å_of_the_guest_xyz": "O 0.74 2.22 -0.59; H -2.21 1.77 0.29; H -2.77 -0.55 -0.52; H 2.71 0.43 0.87; H 1.13 -2.69 0.35; C -2.02 2.56 -0.44; H -2.13 2.15 -1.45; H 0.69 -1.54 2.93; Si 2.41 2.26 -0.79; Si -0.40 3.40 -0.27; H 1.44 -1.25 -2.87; C 3.06 1.46 0.73; H -2.75 -2.22 0.08"}, "hops": [{"top_eV": 0.79, "neighbours_at_the_top_Å": "O 2.42", "next_site_eV": 0.34, "neighbours_there_Å": "O 2.63, O 2.65", "guest_moves_Å": 10.4, "film's_largest_move_Å": 0.8, "lesser_sites_passed": 3}], "film's_bonds_changed_at_the_end": "none", "lasting_change_in_the_film_eV": 0.0}}, "cell 3": {"search": "124 pulls and 4 bands met 59 sites and 20 converged saddles, in 6,540 force calls, of which the last 3,880 gained little or nothing.", "barrier_eV": {"r²SCAN": 0.7, "r²SCAN+rVV10": 0.75, "PBEsol": 0.73, "HSE06": 0.64, "DD-PBE0": 0.66}, "r²SCAN": {"lowest_site": {"film's_bonds_changed": "none", "neighbours_Å": "none (the nearest is O at 2.71)", "guest's_Bader_charge_e": 0.91, "cell's_moment_μB": 0, "highest_filled_level": {"over_the_film's_valence_edge_eV": -0.74, "share_on_the_guest": 0.52}, "lowest_empty_level": {"over_the_film's_valence_edge_eV": 4.52, "share_on_the_guest": 0.52}, "film's_strain_energy_eV": 0.34, "atoms_within_3.6_Å_of_the_guest_xyz": "O 0.19 -1.28 2.38; H 0.33 1.61 -2.32; O -2.52 0.49 -1.45; O 0.71 -2.87 0.47; O -1.53 2.38 1.02; O 2.21 2.09 0.08; H 2.68 -0.70 1.47; O 2.83 0.16 -1.53; O -1.42 0.66 2.92; H -2.93 -0.62 1.49; H -2.72 -1.97 0.36; C -0.46 1.60 -3.07; Si 3.37 0.98 -0.22; Si 0.42 -2.89 2.07"}, "highest_top": {"distance_from_the_lowest_site_Å": 8.1, "film's_bonds_changed_since_then": "none", "neighbours_Å": "O 2.49", "guest's_Bader_charge_e": 0.89, "cell's_moment_μB": 0, "lowest_empty_level": {"over_the_film's_valence_edge_eV": 3.33, "share_on_the_guest": 0.62}, "film's_strain_energy_eV": 0.44, "atoms_within_3.6_Å_of_the_guest_xyz": "O 0.63 0.17 -2.40; H -1.96 0.87 1.40; O -1.51 1.39 -1.81; H 0.37 -2.76 0.81; H -1.40 -0.28 2.67; H 2.39 -1.86 -0.97; C -2.24 0.31 2.30; Si -0.26 1.47 -2.87; Si 1.40 -1.13 -3.09"}, "hops": [{"top_eV": 0.63, "neighbours_at_the_top_Å": "O 2.48", "next_site_eV": 0.21, "neighbours_there_Å": "O 2.60", "guest_moves_Å": 4.8, "film's_largest_move_Å": 2.4, "lesser_sites_passed": 1}, {"top_eV": 0.61, "neighbours_at_the_top_Å": "O 2.57, O 2.66", "next_site_eV": 0.07, "neighbours_there_Å": "none (the nearest is O at 2.71)", "guest_moves_Å": 5.3, "film's_largest_move_Å": 3.0, "lesser_sites_passed": 4}, {"top_eV": 0.6, "neighbours_at_the_top_Å": "O 2.66", "next_site_eV": 0.46, "neighbours_there_Å": "O 2.53", "guest_moves_Å": 4.9, "film's_largest_move_Å": 0.5}, {"top_eV": 0.7, "neighbours_at_the_top_Å": "O 2.49", "next_site_eV": 0.14, "neighbours_there_Å": "O 2.67", "guest_moves_Å": 6.1, "film's_largest_move_Å": 0.9, "lesser_sites_passed": 1}], "film's_bonds_changed_at_the_end": "none", "lasting_change_in_the_film_eV": 0.07}}, "cell 4": {"search": "122 pulls and 2 bands met 41 sites and 15 converged saddles, in 4,558 force calls, of which the last 3,674 gained little or nothing.", "barrier_eV": {"r²SCAN": 0.7, "r²SCAN+rVV10": 0.75, "PBEsol": 0.65, "HSE06": 0.67, "DD-PBE0": 0.69}, "r²SCAN": {"lowest_site": {"film's_bonds_changed": "none", "neighbours_Å": "none (the nearest is O at 2.73)", "guest's_Bader_charge_e": 0.91, "cell's_moment_μB": 0, "highest_filled_level": {"over_the_film's_valence_edge_eV": -0.75, "share_on_the_guest": 0.53}, "lowest_empty_level": {"over_the_film's_valence_edge_eV": 4.24, "share_on_the_guest": 0.51}, "film's_strain_energy_eV": 0.26, "atoms_within_3.6_Å_of_the_guest_xyz": "O 0.28 -0.34 -2.70; O 1.75 1.50 1.64; O -1.36 2.55 0.18; O -1.28 -2.08 -1.61; O -1.11 -2.68 0.89; H -3.00 -0.05 0.67; H 2.96 -1.14 0.40; Si -0.61 -1.68 -3.05; O 0.60 3.23 -1.34"}, "highest_top": {"distance_from_the_lowest_site_Å": 4.2, "film's_bonds_changed_since_then": "none", "neighbours_Å": "O 2.53, O 2.58", "guest's_Bader_charge_e": 0.89, "cell's_moment_μB": 0, "lowest_empty_level": {"over_the_film's_valence_edge_eV": 3.92, "share_on_the_guest": 0.57}, "film's_strain_energy_eV": 0.77, "atoms_within_3.6_Å_of_the_guest_xyz": "O -1.19 -1.33 -1.79; O -2.37 -0.94 0.39; H 2.43 1.43 -0.63; O 1.32 -1.42 -2.17; H 1.69 1.05 -2.21; H 0.95 1.82 2.22; H 0.97 0.23 2.99; Si -2.66 -1.52 -1.09; C 2.21 1.81 -1.63; C 0.56 1.24 3.05; O -1.93 -0.21 2.81; Si -0.07 -1.99 -2.83; O -1.93 2.23 1.97; O -0.17 3.43 -0.98"}, "hops": [{"top_eV": 0.12, "neighbours_at_the_top_Å": "O 2.58", "next_site_eV": 0.01, "neighbours_there_Å": "none (the nearest is O at 2.69)", "guest_moves_Å": 1.7, "film's_largest_move_Å": 1.8}, {"top_eV": 0.7, "neighbours_at_the_top_Å": "O 2.53, O 2.58", "next_site_eV": 0.5, "neighbours_there_Å": "O 2.58, O 2.59", "guest_moves_Å": 4.7, "film's_largest_move_Å": 2.2}, {"top_eV": 0.68, "neighbours_at_the_top_Å": "none (the nearest is H at 2.60)", "next_site_eV": 0.5, "neighbours_there_Å": "O 2.54, O 2.58", "guest_moves_Å": 3.1, "film's_largest_move_Å": 1.4}, {"top_eV": 0.68, "neighbours_at_the_top_Å": "O 2.56", "next_site_eV": 0.57, "neighbours_there_Å": "O 2.54, O 2.54", "guest_moves_Å": 2.8, "film's_largest_move_Å": 1.0}], "film's_bonds_changed_at_the_end": "none", "lasting_change_in_the_film_eV": 0.0}}}, "run_times": ["further relaxations at one charge, in r²SCAN at the searches' cutoff, in our DFT code, 4 runs (145 atoms): 744 to 870 s each on 8 vCPUs (AMD EPYC).", "a stretch of the search for hops, in r²SCAN at the searches' cutoff, in our DFT code, 9 runs (145 atoms): 5 to 7,692 s each on 8 vCPUs (AMD EPYC, Intel Xeon).", "single points in r²SCAN, with the search for lower states, in our DFT code, 12 runs (144 to 145 atoms): 99 to 462 s each on 8 vCPUs (AMD EPYC, Intel Xeon).", "single points in r²SCAN, then r²SCAN+rVV10, then PBEsol, with the search for lower states, in our DFT code, 11 runs (145 atoms): 75 to 205 s each on 8 vCPUs (AMD EPYC, Intel Xeon).", "single points in HSE06, then DD-PBE0, with the search for lower states, in our DFT code, 11 runs (145 atoms): 15 to 25 s each on one H200.", "relaxations of the film with the guest taken out, in r²SCAN at the searches' cutoff, in our DFT code, 4 runs (144 atoms): 204 to 330 s each on 4 vCPUs (AMD EPYC, Intel Xeon)."]}